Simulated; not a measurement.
{"formula": "BaSn6Te8", "space_group": "P-3", "property": "plasma frequency and Fermi velocity", "method": {"name": "r²SCAN+rVV10", "program": "The DFT code and BoltzTraP2 26.3.1", "known_error": "In our tests on 28 metals, its plasma frequencies missed the measured ones by 13% in the median and were mostly too high, most of all in the magnets Fe and FeSn, at 1.7 and 2.6 times the measured."}, "notes": ["BoltzTraP2 interpolated the bands from 222 irreducible k-points. The sums over the Fermi surface are at 300 K, without spin–orbit coupling. The plasma frequency is Drude's, unscreened. All electrons are taken to have one mean free path λ, which isn't calculated. Correlations that make electrons heavier are left out."], "structure": {"cell": {"a": 11.253, "c": 4.619}, "sites": [["Ba", "1a", 0, 0, 0], ["Sn", "6g", 0.1355, 0.4688, 0.2186], ["Te", "2d", "1/3", "2/3", 0.7429], ["Te", "6g", 0.0306, 0.7194, 0.2664]], "relaxed_in": "r²SCAN+rVV10", "starting_structure": "a calculated one from the Alexandria database"}, "values": {"plasma_frequency_eV": 1.73, "rms_fermi_velocity_1e5_m_per_s": 2.91, "resistivity_times_mean_free_path_1e-16_ohm_m2": 52.1, "lowest_plasma_frequency_eV": 1.32, "highest_plasma_frequency_eV": 2.34, "resistivity_times_mean_free_path_along_best_axis_1e-16_ohm_m2": 31.8, "resistivity_times_mean_free_path_along_worst_axis_1e-16_ohm_m2": 76.6}, "ground_state": {"method": "r²SCAN+rVV10", "program": "dft", "energy_above_hull_meV_per_atom": 101, "magnetic_order": "none"}, "notes_on_the_results": {"notes": ["The plasma frequency is 1.32 eV in the ab plane and 2.34 along c, with a root mean square of 1.73. On their own k-mesh, these sums have 0.46 states per eV and atom at the Fermi level.", "The resistivity times λ is 76.6 × 10⁻¹⁶ Ω m² in the ab plane and 31.8 along c, with a harmonic mean of 52.1."]}, "run_times": {"this_property": ["r²SCAN+rVV10 single point with band energies, 5 runs (15 atoms, 84 k-points): from 11 s (bands at 78 k-points) to 68 s (bands at 320 k-points) on 16 vCPUs, summing to 2.8 min.", "BoltzTraP2, band interpolation and Boltzmann transport, 3 runs (15 atoms, 3 bands): from 2 s (32 irreducible k-points) to 3 s (78 irreducible k-points) on 4 vCPUs (AMD EPYC), summing to 7 s.", "Together these used 45 vCPU-minutes."]}}